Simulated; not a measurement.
{"material": "amorphous Ta₀.₉Pr₀.₁O₂.₄ on GaN", "family": "amorphous insulators on GaN and silicon carbide", "design": {"channel": "GaN", "host": "Ta", "guest": "Pr", "share": 0.1, "nitrogen": 0}, "what": "one periodic stack of amorphous Ta₀.₉Pr₀.₁O₂.₄ and GaN(0001), with two interfaces", "formula": "Ga120Pr3Ta27H18N120O81", "method": "Quenched from the melt with the learned potential PET-MAD, and partly relaxed in r²SCAN (our DFT code) with the channel's inner planes held. The barriers use this stack's line-up, HSE06 edges for the channel, and dielectric-dependent PBE0 edges for the vibrating glass. The channel is two mirrored halves, whose backs are capped with hydrogen and face each other across a gap.", "check_against_measurements": {"summary": "Barriers for holes were compared with 18 photoemission values from three groups, mostly of simple oxides on GaN. A change of insulator within one group's values was 0.63 eV off, against 1.03 eV for predicting no change, but among the metal oxides alone it was hardly better than predicting no change. Barriers for electrons failed the same check (1.6 eV off, no better than no change), and oxynitrides, the interface's own dipole and the other properties are unchecked.", "properties": {"barrier for holes": {"bar": "missed, with an error in a change of 0.63 eV, where 0.5 was allowed and predicting no change gives 1.03", "least_change_taken_as_resolved": "0.65 eV"}}, "failed": {"barrier for electrons": "an error in a change of 1.63 eV, against a bar of 0.50 and 1.60 for predicting no change"}}, "known_limit": "Against 12 measured cases on GaN and SiC, ten of this method's conduction edges were within about 0.8 eV, as often high as low. MgO's was about 3 eV too low, and that of an oxide of Al and Ti 1.5 eV too high. So a change in the barrier for electrons between insulators was no better than predicting none. Where our DFT code holds a lanthanide's 4f shell in the core, it uses pslibrary's PAW files with an added f projector. That projector was set by agreement with VASP, so a repeat in VASP isn't wholly independent.", "caveats": ["The learned potential treated Pr as La. DFT has Pr with its 4f shell in the core, so the edges leave out any 4f levels.", "By our own rule, a cell is partly crystallised if its cations' strongest Bragg peak is over half a perfect crystal's. Glassy ones have 0.15 to 0.4 of it, and some lie between.", "The hybrid's gaps of these glasses can miss those of real films by about 2 eV either way. Silica's is 9.9 eV against a measured 8.9 (Afanas'ev and Stesmans, 2000), and MgO's barriers on GaN are 2.3 eV for holes and 0.1 for electrons, against a measured 1.2 and 2.8 (Supardan and colleagues, 2019)."], "against_photoemission": "This very pair wasn't compared. In the check's Ta₂O₅ on GaN, the insulator's conduction edge over the channel's valence edge is 0.78 eV above one group's measured value, and the barrier for holes is 0.44 eV above one group's measured value. This design may miss by another amount.", "quench_ps": 14.4, "partly_crystallised": false, "strongest_bragg_peak_of_the_cations": 0.238, "barriers_ev": {"electrons": 1.27, "holes": 1.156}, "r2scan_gap_at_one_k_point_ev": 2.41, "largest_force_left_ev_angstrom": 0.455, "structure_from_learned_potential": {"lattice_angstrom": [[9.567, 5.524, 0.0], [-9.567, 5.524, 0.0], [0.0, 0.0, 47.04]], "sites_fractional": [["Ga", 0.001, 0.5043, 0.5954], ["Ga", 0.1678, 0.833, 0.5977], ["Ga", 0.9987, 0.0004, 0.5895], ["Ga", 0.1525, 0.3273, 0.5997], ["Ga", 0.3294, 0.6649, 0.5966], ["Ga", 0.3385, 0.1731, 0.5951], ["Ga", 0.5011, 0.5035, 0.5952], ["Ga", 0.6647, 0.8316, 0.5977], ["Ga", 0.4969, 0.9969, 0.5963], ["Ga", 0.6659, 0.3357, 0.5952], ["Ga", 0.8308, 0.6639, 0.5984], ["Ga", 0.8247, 0.1658, 0.5969], ["N", 0.1664, 0.6693, 0.5816], ["N", 0.3315, 0.0012, 0.5835], ["N", 0.1661, 0.1689, 0.5835], ["N", 0.3248, 0.4926, 0.5846], ["N", 0.4987, 0.8296, 0.5828], ["N", 0.5022, 0.3381, 0.5808], ["N", 0.6705, 0.6714, 0.5826], ["N", 0.8314, 0.0012, 0.583], ["N", 0.6605, 0.1657, 0.5824], ["N", 0.8334, 0.5021, 0.5822], ["N", 0.9997, 0.8329, 0.5838], ["N", 0.9929, 0.3321, 0.583], ["Ga", 0.1668, 0.6669, 0.541], ["Ga", 0.3332, 0.9997, 0.5417], ["Ga", 0.1685, 0.1693, 0.541], ["Ga", 0.3318, 0.4987, 0.5422], ["Ga", 0.4997, 0.8324, 0.5415], ["Ga", 0.5012, 0.3345, 0.5404], ["Ga", 0.6678, 0.6677, 0.5415], ["Ga", 0.831, 0.9999, 0.5408], ["Ga", 0.6657, 0.1668, 0.5412], ["Ga", 0.8334, 0.5004, 0.5413], ["Ga", 0.9999, 0.8309, 0.5412], ["Ga", 0.9993, 0.3333, 0.5417], ["N", 0.0, 0.5, 0.5276], ["N", 0.1667, 0.8333, 0.5276], ["N", 0.0, 0.0, 0.5276], ["N", 0.1667, 0.3333, 0.5276], ["N", 0.3333, 0.6667, 0.5276], ["N", 0.3333, 0.1667, 0.5276], ["N", 0.5, 0.5, 0.5276], ["N", 0.6667, 0.8333, 0.5276], ["N", 0.5, 0.0, 0.5276], ["N", 0.6667, 0.3333, 0.5276], ["N", 0.8333, 0.6667, 0.5276], ["N", 0.8333, 0.1667, 0.5276], ["Ga", 0.0, 0.5, 0.486], ["Ga", 0.1667, 0.8333, 0.486], ["Ga", 0.0, 0.0, 0.486], ["Ga", 0.1667, 0.3333, 0.486], ["Ga", 0.3333, 0.6667, 0.486], ["Ga", 0.3333, 0.1667, 0.486], ["Ga", 0.5, 0.5, 0.486], ["Ga", 0.6667, 0.8333, 0.486], ["Ga", 0.5, 0.0, 0.486], ["Ga", 0.6667, 0.3333, 0.486], ["Ga", 0.8333, 0.6667, 0.486], ["Ga", 0.8333, 0.1667, 0.486], ["N", 0.1667, 0.6667, 0.4724], ["N", 0.3333, 1.0, 0.4724], ["N", 0.1667, 0.1667, 0.4724], ["N", 0.3333, 0.5, 0.4724], ["N", 0.5, 0.8333, 0.4724], ["N", 0.5, 0.3333, 0.4724], ["N", 0.6667, 0.6667, 0.4724], ["N", 0.8333, 1.0, 0.4724], ["N", 0.6667, 0.1667, 0.4724], ["N", 0.8333, 0.5, 0.4724], ["N", 0.0, 0.8333, 0.4724], ["N", 1.0, 0.3333, 0.4724], ["Ga", 0.1667, 0.6667, 0.4308], ["Ga", 0.3333, 1.0, 0.4308], ["Ga", 0.1667, 0.1667, 0.4308], ["Ga", 0.3333, 0.5, 0.4308], ["Ga", 0.5, 0.8333, 0.4308], ["Ga", 0.5, 0.3333, 0.4308], ["Ga", 0.6667, 0.6667, 0.4308], ["Ga", 0.8333, 1.0, 0.4308], ["Ga", 0.6667, 0.1667, 0.4308], ["Ga", 0.8333, 0.5, 0.4308], ["Ga", 0.0, 0.8333, 0.4308], ["Ga", 1.0, 0.3333, 0.4308], ["N", 0.0, 0.5, 0.4172], ["N", 0.1667, 0.8333, 0.4172], ["N", 0.0, 0.0, 0.4172], ["N", 0.1667, 0.3333, 0.4172], ["N", 0.3333, 0.6667, 0.4172], ["N", 0.3333, 0.1667, 0.4172], ["N", 0.5, 0.5, 0.4172], ["N", 0.6667, 0.8333, 0.4172], ["N", 0.5, 0.0, 0.4172], ["N", 0.6667, 0.3333, 0.4172], ["N", 0.8333, 0.6667, 0.4172], ["N", 0.8333, 0.1667, 0.4172], ["Ga", 0.0, 0.5, 0.3756], ["Ga", 0.1667, 0.8333, 0.3756], ["Ga", 0.0, 0.0, 0.3756], ["Ga", 0.1667, 0.3333, 0.3756], ["Ga", 0.3333, 0.6667, 0.3756], ["Ga", 0.3333, 0.1667, 0.3756], ["Ga", 0.5, 0.5, 0.3756], ["Ga", 0.6667, 0.8333, 0.3756], ["Ga", 0.5, 0.0, 0.3756], ["Ga", 0.6667, 0.3333, 0.3756], ["Ga", 0.8333, 0.6667, 0.3756], ["Ga", 0.8333, 0.1667, 0.3756], ["N", 0.1667, 0.6667, 0.362], ["N", 0.3333, 1.0, 0.362], ["N", 0.1667, 0.1667, 0.362], ["N", 0.3333, 0.5, 0.362], ["N", 0.5, 0.8333, 0.362], ["N", 0.5, 0.3333, 0.362], ["N", 0.6667, 0.6667, 0.362], ["N", 0.8333, 1.0, 0.362], ["N", 0.6667, 0.1667, 0.362], ["N", 0.8333, 0.5, 0.362], ["N", 0.0, 0.8333, 0.362], ["N", 1.0, 0.3333, 0.362], ["H", 0.3333, 1.0, 0.3403], ["H", 0.1667, 0.1667, 0.3403], ["H", 0.3333, 0.5, 0.3403], ["H", 0.5, 0.8333, 0.3403], ["H", 0.6667, 0.6667, 0.3403], ["H", 0.6667, 0.1667, 0.3403], ["H", 0.8333, 0.5, 0.3403], ["H", 0.0, 0.8333, 0.3403], ["H", 1.0, 0.3333, 0.3403], ["Ga", 0.0017, 0.5031, 0.9993], ["Ga", 0.1663, 0.8345, 0.0009], ["Ga", 0.9919, 0.996, 0.0018], ["Ga", 0.1645, 0.3362, 0.9998], ["Ga", 0.3316, 0.6653, 0.0036], ["Ga", 0.3324, 0.1659, 0.0023], ["Ga", 0.4965, 0.5005, 0.0005], ["Ga", 0.6653, 0.8372, 0.0008], ["Ga", 0.4984, 0.0054, 0.0009], ["Ga", 0.666, 0.3328, 0.9979], ["Ga", 0.8327, 0.6676, 0.9994], ["Ga", 0.8338, 0.1757, 0.9973], ["N", 0.1651, 0.6686, 0.0151], ["N", 0.3299, 0.0001, 0.015], ["N", 0.1625, 0.1655, 0.013], ["N", 0.3312, 0.4972, 0.0147], ["N", 0.4993, 0.8373, 0.0134], ["N", 0.4999, 0.3349, 0.0131], ["N", 0.6648, 0.6679, 0.0131], ["N", 0.8309, 0.0059, 0.0133], ["N", 0.6665, 0.1699, 0.0137], ["N", 0.8313, 0.5005, 0.0121], ["N", 0.9979, 0.8328, 0.0138], ["N", 0.0019, 0.3381, 0.0136], ["Ga", 0.1655, 0.6664, 0.0558], ["Ga", 0.3329, 0.9995, 0.0559], ["Ga", 0.1661, 0.1669, 0.0551], ["Ga", 0.3328, 0.4986, 0.0558], ["Ga", 0.5004, 0.8346, 0.0554], ["Ga", 0.5011, 0.3338, 0.055], ["Ga", 0.6667, 0.6667, 0.055], ["Ga", 0.833, 0.002, 0.055], ["Ga", 0.6676, 0.1678, 0.0548], ["Ga", 0.8331, 0.4997, 0.0543], ["Ga", 0.9999, 0.8329, 0.0554], ["Ga", 0.0001, 0.3339, 0.0548], ["N", 0.0, 0.5, 0.0688], ["N", 0.1667, 0.8333, 0.0688], ["N", 0.0, 0.0, 0.0688], ["N", 0.1667, 0.3333, 0.0688], ["N", 0.3333, 0.6667, 0.0688], ["N", 0.3333, 0.1667, 0.0688], ["N", 0.5, 0.5, 0.0688], ["N", 0.6667, 0.8333, 0.0688], ["N", 0.5, 0.0, 0.0688], ["N", 0.6667, 0.3333, 0.0688], ["N", 0.8333, 0.6667, 0.0688], ["N", 0.8333, 0.1667, 0.0688], ["Ga", 0.0, 0.5, 0.1104], ["Ga", 0.1667, 0.8333, 0.1104], ["Ga", 0.0, 0.0, 0.1104], ["Ga", 0.1667, 0.3333, 0.1104], ["Ga", 0.3333, 0.6667, 0.1104], ["Ga", 0.3333, 0.1667, 0.1104], ["Ga", 0.5, 0.5, 0.1104], ["Ga", 0.6667, 0.8333, 0.1104], ["Ga", 0.5, 0.0, 0.1104], ["Ga", 0.6667, 0.3333, 0.1104], ["Ga", 0.8333, 0.6667, 0.1104], ["Ga", 0.8333, 0.1667, 0.1104], ["N", 0.1667, 0.6667, 0.124], ["N", 0.3333, 1.0, 0.124], ["N", 0.1667, 0.1667, 0.124], ["N", 0.3333, 0.5, 0.124], ["N", 0.5, 0.8333, 0.124], ["N", 0.5, 0.3333, 0.124], ["N", 0.6667, 0.6667, 0.124], ["N", 0.8333, 1.0, 0.124], ["N", 0.6667, 0.1667, 0.124], ["N", 0.8333, 0.5, 0.124], ["N", 0.0, 0.8333, 0.124], ["N", 1.0, 0.3333, 0.124], ["Ga", 0.1667, 0.6667, 0.1656], ["Ga", 0.3333, 1.0, 0.1656], ["Ga", 0.1667, 0.1667, 0.1656], ["Ga", 0.3333, 0.5, 0.1656], ["Ga", 0.5, 0.8333, 0.1656], ["Ga", 0.5, 0.3333, 0.1656], ["Ga", 0.6667, 0.6667, 0.1656], ["Ga", 0.8333, 1.0, 0.1656], ["Ga", 0.6667, 0.1667, 0.1656], ["Ga", 0.8333, 0.5, 0.1656], ["Ga", 0.0, 0.8333, 0.1656], ["Ga", 1.0, 0.3333, 0.1656], ["N", 0.0, 0.5, 0.1792], ["N", 0.1667, 0.8333, 0.1792], ["N", 0.0, 0.0, 0.1792], ["N", 0.1667, 0.3333, 0.1792], ["N", 0.3333, 0.6667, 0.1792], ["N", 0.3333, 0.1667, 0.1792], ["N", 0.5, 0.5, 0.1792], ["N", 0.6667, 0.8333, 0.1792], ["N", 0.5, 0.0, 0.1792], ["N", 0.6667, 0.3333, 0.1792], ["N", 0.8333, 0.6667, 0.1792], ["N", 0.8333, 0.1667, 0.1792], ["Ga", 0.0, 0.5, 0.2208], ["Ga", 0.1667, 0.8333, 0.2208], ["Ga", 0.0, 0.0, 0.2208], ["Ga", 0.1667, 0.3333, 0.2208], ["Ga", 0.3333, 0.6667, 0.2208], ["Ga", 0.3333, 0.1667, 0.2208], ["Ga", 0.5, 0.5, 0.2208], ["Ga", 0.6667, 0.8333, 0.2208], ["Ga", 0.5, 0.0, 0.2208], ["Ga", 0.6667, 0.3333, 0.2208], ["Ga", 0.8333, 0.6667, 0.2208], ["Ga", 0.8333, 0.1667, 0.2208], ["N", 0.1667, 0.6667, 0.2345], ["N", 0.3333, 1.0, 0.2345], ["N", 0.1667, 0.1667, 0.2345], ["N", 0.3333, 0.5, 0.2345], ["N", 0.5, 0.8333, 0.2345], ["N", 0.5, 0.3333, 0.2345], ["N", 0.6667, 0.6667, 0.2345], ["N", 0.8333, 1.0, 0.2345], ["N", 0.6667, 0.1667, 0.2345], ["N", 0.8333, 0.5, 0.2345], ["N", 0.0, 0.8333, 0.2345], ["N", 1.0, 0.3333, 0.2345], ["H", 0.3333, 1.0, 0.2561], ["H", 0.1667, 0.1667, 0.2561], ["H", 0.3333, 0.5, 0.2561], ["H", 0.5, 0.8333, 0.2561], ["H", 0.6667, 0.6667, 0.2561], ["H", 0.6667, 0.1667, 0.2561], ["H", 0.8333, 0.5, 0.2561], ["H", 0.0, 0.8333, 0.2561], ["H", 1.0, 0.3333, 0.2561], ["O", 0.5773, 0.0508, 0.6906], ["O", 0.3026, 0.0104, 0.7239], ["Ta", 0.0057, 0.1676, 0.7808], ["Ta", 0.6266, 0.9651, 0.6603], ["O", 0.6188, 0.1547, 0.9128], ["Ta", 0.8954, 0.6865, 0.8606], ["O", 0.8892, 0.3878, 0.737], ["O", 0.3047, 0.2847, 0.857], ["O", 0.8975, 0.2156, 0.8958], ["O", 0.8095, 0.0973, 0.7719], ["O", 0.0738, 0.8374, 0.862], ["Ta", 0.3809, 0.7098, 0.7108], ["O", 0.3557, 0.7721, 0.87], ["O", 0.007, 0.5228, 0.6344], ["O", 0.6816, 0.8468, 0.6368], ["O", 0.9448, 0.009, 0.8069], ["O", 0.3773, 0.2271, 0.632], ["O", 0.4764, 0.2216, 0.683], ["O", 0.4909, 0.8468, 0.742], ["Ta", 0.1644, 0.2887, 0.8386], ["O", 0.2099, 0.646, 0.7395], ["O", 0.6482, 0.6617, 0.916], ["O", 0.7542, 0.9986, 0.8442], ["O", 0.7961, 0.7489, 0.7911], ["O", 0.6227, 0.8442, 0.7949], ["Ta", 0.4885, 0.1264, 0.7132], ["O", 0.9855, 0.9888, 0.9605], ["Ta", 0.772, 0.8709, 0.8189], ["Ta", 0.2382, 0.5878, 0.8768], ["Ta", 0.1518, 0.1482, 0.9461], ["O", 0.7148, 0.3015, 0.7944], ["O", 0.6259, 0.1318, 0.7445], ["O", 0.251, 0.4863, 0.8453], ["Ta", 0.8463, 0.726, 0.7549], ["O", 0.5432, 0.5254, 0.6329], ["O", 0.0366, 0.8374, 0.7471], ["O", 0.7828, 0.535, 0.7557], ["Ta", 0.848, 0.5026, 0.6606], ["Ta", 0.6094, 0.9736, 0.7693], ["O", 0.4719, 0.5038, 0.9614], ["O", 0.1077, 0.3499, 0.7589], ["O", 0.8534, 0.5895, 0.8932], ["Ta", 0.9195, 0.4197, 0.8281], ["O", 0.4508, 0.2089, 0.826], ["Ta", 0.1811, 0.6848, 0.6592], ["Ta", 0.2047, 0.6902, 0.944], ["O", 0.0226, 0.9454, 0.6931], ["O", 0.6498, 0.9452, 0.8952], ["Ta", 0.4757, 0.5015, 0.9228], ["O", 0.3044, 0.8034, 0.6884], ["Ta", 0.2618, 0.3895, 0.7038], ["O", 0.9857, 0.2899, 0.8161], ["O", 0.1729, 0.8185, 0.6365], ["O", 0.2964, 0.6538, 0.6345], ["Ta", 0.4868, 0.9541, 0.8957], ["Ta", 0.5122, 0.3684, 0.6546], ["Ta", 0.7162, 0.3379, 0.7557], ["O", 0.8208, 0.0386, 0.6787], ["Ta", 0.9348, 0.226, 0.6652], ["O", 0.5443, 0.7912, 0.6856], ["Ta", 0.0648, 0.4906, 0.7554], ["O", 0.7785, 0.1335, 0.635], ["O", 0.7756, 0.7622, 0.8504], ["O", 0.6461, 0.3343, 0.9583], ["O", 0.885, 0.9315, 0.9064], ["O", 0.5014, 0.9673, 0.6346], ["O", 0.7534, 0.2865, 0.8469], ["O", 0.0632, 0.2875, 0.6957], ["O", 0.3756, 0.8177, 0.9229], ["O", 0.4861, 0.0373, 0.859], ["O", 0.5209, 0.0209, 0.7972], ["Pr", 0.7775, 0.7705, 0.6759], ["O", 0.0252, 0.5386, 0.9607], ["O", 0.4855, 0.0481, 0.9639], ["O", 0.1787, 0.8268, 0.9618], ["O", 0.183, 0.2358, 0.8019], ["O", 0.3629, 0.0401, 0.9088], ["O", 0.6946, 0.5042, 0.6797], ["O", 0.6753, 0.3619, 0.6344], ["O", 0.1251, 0.5805, 0.9092], ["O", 0.8702, 0.5664, 0.8299], ["O", 0.7554, 0.7579, 0.7265], ["O", 0.3762, 0.4006, 0.6752], ["O", 0.8538, 0.337, 0.674], ["O", 0.476, 0.3384, 0.9158], ["Ta", 0.1277, 0.0168, 0.7242], ["Ta", 0.7937, 0.81, 0.9382], ["O", 0.0676, 0.2675, 0.6356], ["O", 0.0272, 0.1261, 0.8592], ["O", 0.852, 0.6612, 0.6371], ["O", 0.3433, 0.5278, 0.9014], ["O", 0.5563, 0.3023, 0.7351], ["Ta", 0.8509, 0.0492, 0.8808], ["Pr", 0.2597, 0.0678, 0.8682], ["Pr", 0.8613, 0.367, 0.9265], ["O", 0.0027, 0.6291, 0.6822], ["O", 0.3182, 0.1609, 0.9614], ["O", 0.3112, 0.6402, 0.9652], ["O", 0.2365, 0.5514, 0.6874], ["O", 0.1611, 0.3097, 0.9599], ["Ta", 0.5779, 0.1593, 0.8273], ["O", 0.84, 0.701, 0.9604], ["O", 0.0452, 0.506, 0.8574], ["O", 0.0161, 0.5204, 0.791], ["Ta", 0.4961, 0.1769, 0.9375], ["O", 0.1703, 0.1488, 0.9088], ["O", 0.6865, 0.851, 0.9613], ["O", 0.3872, 0.5466, 0.7262], ["O", 0.8454, 0.2277, 0.961], ["O", 0.0266, 0.0679, 0.7514], ["O", 0.24, 0.2182, 0.7191]]}, "structure_after_r2scan": {"lattice_angstrom": [[9.567, 5.524, 0.0], [-9.567, 5.524, 0.0], [0.0, 0.0, 47.04]], "sites_fractional": [["Ga", 0.0023, 0.5063, 0.5954], ["Ga", 0.1697, 0.8352, 0.5974], ["Ga", 0.0003, 0.0026, 0.59], ["Ga", 0.1545, 0.3295, 0.5995], ["Ga", 0.3304, 0.666, 0.5969], ["Ga", 0.341, 0.1755, 0.5962], ["Ga", 0.5027, 0.5058, 0.5949], ["Ga", 0.6668, 0.8333, 0.5984], ["Ga", 0.499, 0.9982, 0.5965], ["Ga", 0.6681, 0.3382, 0.5957], ["Ga", 0.8332, 0.667, 0.5986], ["Ga", 0.8269, 0.1681, 0.5971], ["N", 0.1681, 0.671, 0.5817], ["N", 0.3342, 0.004, 0.5837], ["N", 0.1687, 0.1707, 0.5838], ["N", 0.3264, 0.4947, 0.5844], ["N", 0.5004, 0.8307, 0.5831], ["N", 0.504, 0.3397, 0.5811], ["N", 0.6725, 0.6737, 0.5826], ["N", 0.8328, 0.0032, 0.5831], ["N", 0.6623, 0.168, 0.5827], ["N", 0.8348, 0.5045, 0.5824], ["N", 0.0016, 0.8352, 0.5837], ["N", 0.9944, 0.3341, 0.583], ["Ga", 0.1671, 0.6672, 0.5411], ["Ga", 0.3337, 0.0004, 0.5419], ["Ga", 0.169, 0.1695, 0.5412], ["Ga", 0.3318, 0.4991, 0.5422], ["Ga", 0.5, 0.8324, 0.5418], ["Ga", 0.5013, 0.3345, 0.5407], ["Ga", 0.6683, 0.6682, 0.5416], ["Ga", 0.831, 0.0001, 0.541], ["Ga", 0.6658, 0.1671, 0.5414], ["Ga", 0.8335, 0.5007, 0.5414], ["Ga", 0.0001, 0.8313, 0.5413], ["Ga", 0.9993, 0.3336, 0.5417], ["N", 0.0, 0.5, 0.5276], ["N", 0.1667, 0.8333, 0.5276], ["N", 0.0, 0.0, 0.5276], ["N", 0.1667, 0.3333, 0.5276], ["N", 0.3333, 0.6667, 0.5276], ["N", 0.3333, 0.1667, 0.5276], ["N", 0.5, 0.5, 0.5276], ["N", 0.6667, 0.8333, 0.5276], ["N", 0.5, 0.0, 0.5276], ["N", 0.6667, 0.3333, 0.5276], ["N", 0.8333, 0.6667, 0.5276], ["N", 0.8333, 0.1667, 0.5276], ["Ga", 0.0, 0.5, 0.486], ["Ga", 0.1667, 0.8333, 0.486], ["Ga", 0.0, 0.0, 0.486], ["Ga", 0.1667, 0.3333, 0.486], ["Ga", 0.3333, 0.6667, 0.486], ["Ga", 0.3333, 0.1667, 0.486], ["Ga", 0.5, 0.5, 0.486], ["Ga", 0.6667, 0.8333, 0.486], ["Ga", 0.5, 0.0, 0.486], ["Ga", 0.6667, 0.3333, 0.486], ["Ga", 0.8333, 0.6667, 0.486], ["Ga", 0.8333, 0.1667, 0.486], ["N", 0.1667, 0.6667, 0.4724], ["N", 0.3333, 1.0, 0.4724], ["N", 0.1667, 0.1667, 0.4724], ["N", 0.3333, 0.5, 0.4724], ["N", 0.5, 0.8333, 0.4724], ["N", 0.5, 0.3333, 0.4724], ["N", 0.6667, 0.6667, 0.4724], ["N", 0.8333, 1.0, 0.4724], ["N", 0.6667, 0.1667, 0.4724], ["N", 0.8333, 0.5, 0.4724], ["N", 0.0, 0.8333, 0.4724], ["N", 1.0, 0.3333, 0.4724], ["Ga", 0.1667, 0.6667, 0.4308], ["Ga", 0.3333, 1.0, 0.4308], ["Ga", 0.1667, 0.1667, 0.4308], ["Ga", 0.3333, 0.5, 0.4308], ["Ga", 0.5, 0.8333, 0.4308], ["Ga", 0.5, 0.3333, 0.4308], ["Ga", 0.6667, 0.6667, 0.4308], ["Ga", 0.8333, 1.0, 0.4308], ["Ga", 0.6667, 0.1667, 0.4308], ["Ga", 0.8333, 0.5, 0.4308], ["Ga", 0.0, 0.8333, 0.4308], ["Ga", 1.0, 0.3333, 0.4308], ["N", 0.0, 0.5, 0.4172], ["N", 0.1667, 0.8333, 0.4172], ["N", 0.0, 0.0, 0.4172], ["N", 0.1667, 0.3333, 0.4172], ["N", 0.3333, 0.6667, 0.4172], ["N", 0.3333, 0.1667, 0.4172], ["N", 0.5, 0.5, 0.4172], ["N", 0.6667, 0.8333, 0.4172], ["N", 0.5, 0.0, 0.4172], ["N", 0.6667, 0.3333, 0.4172], ["N", 0.8333, 0.6667, 0.4172], ["N", 0.8333, 0.1667, 0.4172], ["Ga", 0.0, 0.5, 0.3756], ["Ga", 0.1667, 0.8333, 0.3756], ["Ga", 0.0, 0.0, 0.3756], ["Ga", 0.1667, 0.3333, 0.3756], ["Ga", 0.3333, 0.6667, 0.3756], ["Ga", 0.3333, 0.1667, 0.3756], ["Ga", 0.5, 0.5, 0.3756], ["Ga", 0.6667, 0.8333, 0.3756], ["Ga", 0.5, 0.0, 0.3756], ["Ga", 0.6667, 0.3333, 0.3756], ["Ga", 0.8333, 0.6667, 0.3756], ["Ga", 0.8333, 0.1667, 0.3756], ["N", 0.1667, 0.6667, 0.362], ["N", 0.3333, 1.0, 0.362], ["N", 0.1667, 0.1667, 0.362], ["N", 0.3333, 0.5, 0.362], ["N", 0.5, 0.8333, 0.362], ["N", 0.5, 0.3333, 0.362], ["N", 0.6667, 0.6667, 0.362], ["N", 0.8333, 1.0, 0.362], ["N", 0.6667, 0.1667, 0.362], ["N", 0.8333, 0.5, 0.362], ["N", 0.0, 0.8333, 0.362], ["N", 1.0, 0.3333, 0.362], ["H", 0.3333, 1.0, 0.3403], ["H", 0.1667, 0.1667, 0.3403], ["H", 0.3333, 0.5, 0.3403], ["H", 0.5, 0.8333, 0.3403], ["H", 0.6667, 0.6667, 0.3403], ["H", 0.6667, 0.1667, 0.3403], ["H", 0.8333, 0.5, 0.3403], ["H", 0.0, 0.8333, 0.3403], ["H", 1.0, 0.3333, 0.3403], ["Ga", 0.003, 0.5, 0.001], ["Ga", 0.1676, 0.8315, 0.0005], ["Ga", 0.9945, 0.9915, 0.0008], ["Ga", 0.1654, 0.3317, 0.9993], ["Ga", 0.334, 0.6633, 0.0031], ["Ga", 0.3334, 0.1626, 0.002], ["Ga", 0.4978, 0.4977, 0.0002], ["Ga", 0.6697, 0.8314, 0.9978], ["Ga", 0.5007, 0.0011, 0.0002], ["Ga", 0.6662, 0.3299, 0.9989], ["Ga", 0.8346, 0.664, 0.999], ["Ga", 0.8349, 0.1689, 0.9986], ["N", 0.1681, 0.6669, 0.0152], ["N", 0.3325, 0.9972, 0.0144], ["N", 0.164, 0.162, 0.013], ["N", 0.3319, 0.4945, 0.0144], ["N", 0.5044, 0.8341, 0.0124], ["N", 0.5, 0.3317, 0.0132], ["N", 0.6664, 0.6638, 0.0128], ["N", 0.8324, 0.9991, 0.0129], ["N", 0.6673, 0.1664, 0.0138], ["N", 0.8322, 0.497, 0.0128], ["N", 0.9999, 0.8293, 0.0138], ["N", 0.0032, 0.3338, 0.014], ["Ga", 0.1663, 0.6667, 0.0559], ["Ga", 0.3331, 0.9992, 0.0555], ["Ga", 0.1659, 0.1663, 0.055], ["Ga", 0.3327, 0.4984, 0.0555], ["Ga", 0.5018, 0.8344, 0.0547], ["Ga", 0.5008, 0.3336, 0.055], ["Ga", 0.6669, 0.6667, 0.0545], ["Ga", 0.8327, 0.0002, 0.0546], ["Ga", 0.6672, 0.1672, 0.0549], ["Ga", 0.8329, 0.4996, 0.0546], ["Ga", 0.0, 0.8326, 0.0552], ["Ga", 0.0005, 0.3333, 0.055], ["N", 0.0, 0.5, 0.0688], ["N", 0.1667, 0.8333, 0.0688], ["N", 0.0, 0.0, 0.0688], ["N", 0.1667, 0.3333, 0.0688], ["N", 0.3333, 0.6667, 0.0688], ["N", 0.3333, 0.1667, 0.0688], ["N", 0.5, 0.5, 0.0688], ["N", 0.6667, 0.8333, 0.0688], ["N", 0.5, 0.0, 0.0688], ["N", 0.6667, 0.3333, 0.0688], ["N", 0.8333, 0.6667, 0.0688], ["N", 0.8333, 0.1667, 0.0688], ["Ga", 0.0, 0.5, 0.1104], ["Ga", 0.1667, 0.8333, 0.1104], ["Ga", 0.0, 0.0, 0.1104], ["Ga", 0.1667, 0.3333, 0.1104], ["Ga", 0.3333, 0.6667, 0.1104], ["Ga", 0.3333, 0.1667, 0.1104], ["Ga", 0.5, 0.5, 0.1104], ["Ga", 0.6667, 0.8333, 0.1104], ["Ga", 0.5, 0.0, 0.1104], ["Ga", 0.6667, 0.3333, 0.1104], ["Ga", 0.8333, 0.6667, 0.1104], ["Ga", 0.8333, 0.1667, 0.1104], ["N", 0.1667, 0.6667, 0.124], ["N", 0.3333, 1.0, 0.124], ["N", 0.1667, 0.1667, 0.124], ["N", 0.3333, 0.5, 0.124], ["N", 0.5, 0.8333, 0.124], ["N", 0.5, 0.3333, 0.124], ["N", 0.6667, 0.6667, 0.124], ["N", 0.8333, 1.0, 0.124], ["N", 0.6667, 0.1667, 0.124], ["N", 0.8333, 0.5, 0.124], ["N", 0.0, 0.8333, 0.124], ["N", 1.0, 0.3333, 0.124], ["Ga", 0.1667, 0.6667, 0.1656], ["Ga", 0.3333, 1.0, 0.1656], ["Ga", 0.1667, 0.1667, 0.1656], ["Ga", 0.3333, 0.5, 0.1656], ["Ga", 0.5, 0.8333, 0.1656], ["Ga", 0.5, 0.3333, 0.1656], ["Ga", 0.6667, 0.6667, 0.1656], ["Ga", 0.8333, 1.0, 0.1656], ["Ga", 0.6667, 0.1667, 0.1656], ["Ga", 0.8333, 0.5, 0.1656], ["Ga", 0.0, 0.8333, 0.1656], ["Ga", 1.0, 0.3333, 0.1656], ["N", 0.0, 0.5, 0.1792], ["N", 0.1667, 0.8333, 0.1792], ["N", 0.0, 0.0, 0.1792], ["N", 0.1667, 0.3333, 0.1792], ["N", 0.3333, 0.6667, 0.1792], ["N", 0.3333, 0.1667, 0.1792], ["N", 0.5, 0.5, 0.1792], ["N", 0.6667, 0.8333, 0.1792], ["N", 0.5, 0.0, 0.1792], ["N", 0.6667, 0.3333, 0.1792], ["N", 0.8333, 0.6667, 0.1792], ["N", 0.8333, 0.1667, 0.1792], ["Ga", 0.0, 0.5, 0.2208], ["Ga", 0.1667, 0.8333, 0.2208], ["Ga", 0.0, 0.0, 0.2208], ["Ga", 0.1667, 0.3333, 0.2208], ["Ga", 0.3333, 0.6667, 0.2208], ["Ga", 0.3333, 0.1667, 0.2208], ["Ga", 0.5, 0.5, 0.2208], ["Ga", 0.6667, 0.8333, 0.2208], ["Ga", 0.5, 0.0, 0.2208], ["Ga", 0.6667, 0.3333, 0.2208], ["Ga", 0.8333, 0.6667, 0.2208], ["Ga", 0.8333, 0.1667, 0.2208], ["N", 0.1667, 0.6667, 0.2345], ["N", 0.3333, 1.0, 0.2345], ["N", 0.1667, 0.1667, 0.2345], ["N", 0.3333, 0.5, 0.2345], ["N", 0.5, 0.8333, 0.2345], ["N", 0.5, 0.3333, 0.2345], ["N", 0.6667, 0.6667, 0.2345], ["N", 0.8333, 1.0, 0.2345], ["N", 0.6667, 0.1667, 0.2345], ["N", 0.8333, 0.5, 0.2345], ["N", 0.0, 0.8333, 0.2345], ["N", 1.0, 0.3333, 0.2345], ["H", 0.3333, 1.0, 0.2561], ["H", 0.1667, 0.1667, 0.2561], ["H", 0.3333, 0.5, 0.2561], ["H", 0.5, 0.8333, 0.2561], ["H", 0.6667, 0.6667, 0.2561], ["H", 0.6667, 0.1667, 0.2561], ["H", 0.8333, 0.5, 0.2561], ["H", 0.0, 0.8333, 0.2561], ["H", 1.0, 0.3333, 0.2561], ["O", 0.5852, 0.0639, 0.6901], ["O", 0.3151, 0.0274, 0.7243], ["Ta", 0.0236, 0.1984, 0.7791], ["Ta", 0.6327, 0.9743, 0.6607], ["O", 0.6261, 0.1644, 0.9118], ["Ta", 0.9276, 0.7513, 0.8624], ["O", 0.903, 0.4257, 0.7375], ["O", 0.3107, 0.3039, 0.8564], ["O", 0.8952, 0.2199, 0.8962], ["O", 0.8259, 0.1279, 0.7729], ["O", 0.1058, 0.8891, 0.8563], ["Ta", 0.3904, 0.7294, 0.7116], ["O", 0.3657, 0.7843, 0.8647], ["O", 0.0075, 0.5274, 0.6342], ["O", 0.6909, 0.8544, 0.6373], ["O", 0.961, 0.0468, 0.8073], ["O", 0.3829, 0.2321, 0.6331], ["O", 0.4939, 0.2425, 0.6848], ["O", 0.5003, 0.8784, 0.7408], ["Ta", 0.1654, 0.3045, 0.8393], ["O", 0.2235, 0.6766, 0.7401], ["O", 0.6463, 0.6433, 0.9148], ["O", 0.754, 0.0311, 0.8425], ["O", 0.8138, 0.7829, 0.7924], ["O", 0.6345, 0.8711, 0.7928], ["Ta", 0.5025, 0.1426, 0.7143], ["O", 0.9999, 0.9764, 0.9603], ["Ta", 0.7862, 0.9115, 0.8178], ["Ta", 0.2498, 0.6068, 0.8805], ["Ta", 0.1556, 0.141, 0.9452], ["O", 0.7306, 0.3297, 0.7948], ["O", 0.6553, 0.1636, 0.7426], ["O", 0.2531, 0.4978, 0.8503], ["Ta", 0.857, 0.7533, 0.756], ["O", 0.5423, 0.5304, 0.6326], ["O", 0.0481, 0.8577, 0.7477], ["O", 0.7852, 0.5608, 0.7571], ["Ta", 0.8533, 0.511, 0.6608], ["Ta", 0.6245, 0.0037, 0.7683], ["O", 0.4722, 0.4916, 0.9611], ["O", 0.1174, 0.3821, 0.7583], ["O", 0.9043, 0.7197, 0.9011], ["Ta", 0.9408, 0.4603, 0.8295], ["O", 0.482, 0.2417, 0.8299], ["Ta", 0.1873, 0.6922, 0.6595], ["Ta", 0.1954, 0.6756, 0.9441], ["O", 0.037, 0.9627, 0.6929], ["O", 0.644, 0.9427, 0.8934], ["Ta", 0.4738, 0.4893, 0.9225], ["O", 0.3146, 0.8176, 0.6873], ["Ta", 0.2711, 0.4072, 0.7048], ["O", 0.0042, 0.3307, 0.8173], ["O", 0.1788, 0.8236, 0.6361], ["O", 0.2972, 0.6529, 0.6348], ["Ta", 0.4757, 0.9381, 0.8919], ["Ta", 0.5175, 0.3788, 0.6551], ["Ta", 0.7265, 0.3662, 0.7564], ["O", 0.8286, 0.0473, 0.6789], ["Ta", 0.9415, 0.2348, 0.6655], ["O", 0.5542, 0.8035, 0.6862], ["Ta", 0.0762, 0.5256, 0.7565], ["O", 0.7822, 0.1414, 0.6353], ["O", 0.8095, 0.8249, 0.8518], ["O", 0.6486, 0.3233, 0.9592], ["O", 0.8844, 0.9516, 0.9085], ["O", 0.5051, 0.9687, 0.6346], ["O", 0.7748, 0.3178, 0.8477], ["O", 0.0736, 0.2994, 0.695], ["O", 0.3484, 0.777, 0.9158], ["O", 0.5005, 0.0509, 0.8581], ["O", 0.5391, 0.0544, 0.796], ["Pr", 0.79, 0.787, 0.6763], ["O", 0.0246, 0.5237, 0.9623], ["O", 0.4882, 0.0332, 0.9625], ["O", 0.1793, 0.8184, 0.9614], ["O", 0.1945, 0.2672, 0.8014], ["O", 0.3674, 0.0243, 0.9089], ["O", 0.7022, 0.5194, 0.6795], ["O", 0.6799, 0.371, 0.6347], ["O", 0.1067, 0.5588, 0.9102], ["O", 0.8794, 0.6015, 0.8374], ["O", 0.7693, 0.7848, 0.7271], ["O", 0.386, 0.4151, 0.6765], ["O", 0.8589, 0.3454, 0.6744], ["O", 0.4733, 0.3232, 0.9147], ["Ta", 0.1404, 0.0337, 0.7243], ["Ta", 0.8123, 0.7894, 0.9342], ["O", 0.071, 0.2715, 0.6354], ["O", 0.0272, 0.1452, 0.8596], ["O", 0.8575, 0.6719, 0.6373], ["O", 0.346, 0.5279, 0.9032], ["O", 0.5572, 0.3131, 0.738], ["Ta", 0.8484, 0.0558, 0.8806], ["Pr", 0.3011, 0.1044, 0.8683], ["Pr", 0.8589, 0.3469, 0.9303], ["O", 0.0096, 0.6386, 0.682], ["O", 0.3208, 0.1538, 0.9612], ["O", 0.3162, 0.6424, 0.9646], ["O", 0.2414, 0.5662, 0.6888], ["O", 0.1632, 0.3012, 0.9598], ["Ta", 0.6046, 0.1856, 0.8283], ["O", 0.8496, 0.6833, 0.9601], ["O", 0.0669, 0.5491, 0.8579], ["O", 0.0281, 0.5599, 0.7922], ["Ta", 0.5005, 0.168, 0.9372], ["O", 0.1796, 0.1441, 0.9079], ["O", 0.7039, 0.8267, 0.9592], ["O", 0.3965, 0.5676, 0.727], ["O", 0.8464, 0.1988, 0.9614], ["O", 0.0383, 0.0897, 0.7513], ["O", 0.25, 0.2369, 0.7203]]}, "definitions": "The barrier for holes is the channel's valence edge less the insulator's, and that for electrons is the insulator's conduction edge less the channel's. By our own rule, the glass's valence edge passes over one filled level for every 20 anions, which in oxides usually puts it 0.2 to 0.7 eV under the highest, and with nitrogen can put it further. Its conduction edge passes over up to as many empty levels that are spread over fewer than ten atoms.", "run_times": ["r²SCAN and HSE06 on the channel's crystal in our DFT code (4 atoms): 11 s on 16 vCPUs (Intel Xeon).", "melt, quench and vibrations of the glass with PET-MAD, 6 runs (102 atoms): 1,433 to 1,548 s each on 4 vCPUs (AMD EPYC).", "r²SCAN relaxation of the glass in our DFT code, 6 runs (102 atoms): 159 to 474 s each on 16 vCPUs (AMD EPYC, Intel Xeon).", "levels of the glass in our DFT code, once with HSE06 and twice with dielectric-dependent PBE0, 6 runs (102 atoms): 271 to 498 s each on 16 vCPUs (AMD EPYC).", "melt and quench of the insulator on the channel with PET-MAD, 10 runs (279 atoms): 609 to 1,985 s each on 16 vCPUs (AMD EPYC, Intel Xeon).", "r²SCAN relaxation of the stack in our DFT code, 10 runs (369 atoms): 540 to 1,091 s each on 16 vCPUs (AMD EPYC, Intel Xeon)."]}